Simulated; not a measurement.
{"formula": "Pd4PtSb2", "space_group": "P4/mmm", "property": "relaxed structure and formation energy", "method": {"name": "r²SCAN", "program": "our DFT code", "known_error": "On compounds other than oxides and halides in our tests, it missed measured formation enthalpies by 0.06 eV per atom and volumes by 1.6% on average. Its competing phases and elements may have used any of our builds. Put on one zero, their energies agreed within 0.13 meV per atom in nine of ten, but about one magnetic run in fifty ended in another state."}, "notes": ["A learned potential took the relaxation's first steps, and DFT finished it. No distortion of lower symmetry was looked for, except any that an order of spins or orbitals brings, so the crystal may be unstable against one.", "The values with spin–orbit coupling rest on a further run, with no atom moved. All the others leave it out. In our tests on six compounds, our DFT code and VASP differed by 0.01 eV per atom on average in the coupling's effect on the formation energy.", "The hull is built from a list of measured and predicted phases of these elements, in the same method. Most of those were relaxed by a learned potential and then loosely by DFT, which in a few left the potential's cell as it was.", "In our tests the cohesive energies of 22 transition metals missed by 0.4 eV per atom on average, and a compound carries its elements' errors in proportion.", "The states at the Fermi level are averaged over about 0.1 eV.", "A label such as Sb1 counts that element's sites, in the structure's order.", "The formation energy is relative to fcc Pd (ferromagnetic in r²SCAN, unlike the real metal; the moments lower that metal by about 10 meV per Pd atom), fcc Pt and rhombohedral Sb.", "Our list of phases has no other structure of this formula, so none was compared."], "structure": {"cell": {"a": 4.025, "c": 7.591}, "sites": [["Pd", "4i", 0, 0.5, 0.2703], ["Pt", "1a", 0, 0, 0], ["Sb", "1b", 0, 0, 0.5], ["Sb", "1c", 0.5, 0.5, 0]], "relaxed_in": "r²SCAN", "before_relaxation": {"source": "a calculated one from the Alexandria database", "space_group": "P4/mmm", "cell": {"a": 4.021, "c": 7.797}, "sites": [["Pd", "4i", 0, 0.5, 0.2696], ["Pt", "1a", 0, 0, 0], ["Sb", "1b", 0, 0, 0.5], ["Sb", "1c", 0.5, 0.5, 0]]}}, "values": {"formation_energy_eV_per_atom": -0.356, "energy_above_hull_meV_per_atom": 70, "cohesive_energy_eV_per_atom": 4.24, "band_gap_eV": 0.0, "states_at_fermi_level_per_eV_per_atom": 0.56, "unenhanced_sommerfeld_coefficient_mJ_per_K2_per_mol_of_atoms": 1.32, "density_g_per_cm3": 11.67, "volume_Å3_per_atom": 17.57, "magnetic_order": "none", "formation_energy_with_spin_orbit_eV_per_atom": -0.338, "band_gap_with_spin_orbit_eV": 0.0, "states_at_fermi_level_with_spin_orbit_per_eV_per_atom": 0.53, "dimensions_of_bonding": 3, "is_polar": false, "nearest_neighbours_Å": {"Pd–Sb": 2.66, "Pt–Sb": 2.85}, "neighbours": {"Pd": "4 Sb (2 at 2.66 and 2 at 2.87 Å), 4 Pd at 2.85 Å and 2 Pt at 2.87 Å", "Pt": "4 Sb at 2.85 Å and 8 Pd at 2.87 Å [cuboctahedron]", "Sb1": "8 Pd at 2.66 Å [cube]", "Sb2": "4 Pt at 2.85 Å and 8 Pd at 2.87 Å [cuboctahedron]"}, "lowest_mixture_of_other_formulas": [{"formula": "Pd8Sb3", "space_group": "R-3c", "share_of_atoms": 0.786, "formation_energy_eV_per_atom": -0.45, "structure_is_from": "the Materials Project"}, {"formula": "Pt5Sb2", "space_group": "Cmcm", "share_of_atoms": 0.125, "formation_energy_eV_per_atom": -0.302, "structure_is_by_analogy": true}, {"formula": "Pt3Sb2", "space_group": "R32", "share_of_atoms": 0.089, "formation_energy_eV_per_atom": -0.387, "structure_is_from": "our own calculations"}], "energy_above_that_mixture_meV_per_atom": 70}, "notes_on_the_results": {"notes": ["No lower state came from starting with parallel or opposed spins."]}, "run_times": {"relaxation_and_ground_state": ["The learned potential PET-MAD, first guess at the structure, which DFT may not use (7 atoms): 11 s on 4 vCPUs (AMD EPYC).", "Our DFT code, r²SCAN single point, 10 runs: from 4 s (7 atoms, 294 k-points, light settings) to 18 s (14 atoms, 144 k-points, spin-polarised, light settings) on 4 vCPUs (AMD EPYC), summing to 90 s.", "Our DFT code, r²SCAN single point (14 atoms, 144 k-points, spin-polarised, light settings): 6 s on 16 vCPUs (AMD EPYC).", "Our DFT code, r²SCAN relaxation (7 atoms, 294 k-points, 6 steps): 8 s on 4 vCPUs (AMD EPYC).", "Our DFT code, r²SCAN relaxation (7 atoms, 720 k-points, 5 steps): 5 s on 16 vCPUs (AMD EPYC).", "Our DFT code, r²SCAN single point with band energies (7 atoms, 384 k-points, bands at 160 k-points): 14 s on 4 vCPUs (AMD EPYC).", "Our DFT code, r²SCAN single point with density of states (7 atoms, 144 k-points, 1,152-point k-mesh for the density of states): 11 s on 4 vCPUs (AMD EPYC).", "Our DFT code, r²SCAN+SOC single point with density of states (7 atoms, 144 k-points, 1,152-point k-mesh for the density of states): 24 s on 16 vCPUs (Intel Xeon).", "Together these used 18 vCPU-minutes."]}}